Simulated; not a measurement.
{"formula": "InAs", "space_group": "P6_3mc", "property": "point defect", "of": {"defect": "interstitial In"}, "method": {"name": "r²SCAN+rVV10 supercell at one k-point, searched from several starting structures in PBEsol, corrected for its size, and set against HSE06's band edges", "program": "VASP 6.6.1, with our DFT code for the band edges and the permittivity, and pydefect 0.10.1 for the correction", "known_error": "This sort of defect wasn't checked systematically, but donors' levels deeper than 0.1 eV were 0.4 eV from measured ones on average, and anion vacancies' 0.6 eV; formation energies were 0.5 eV off for Schottky and Frenkel pairs, nearly all in halides, and a like calculation of neutral oxygen vacancies was 0.8 eV off."}, "caution": "Some of these results are doubtful; see the notes after them.", "structure": {"cell": {"a": 4.291, "c": 7.054}, "sites": [["In", "2b", "1/3", "2/3", 0], ["As", "2b", "1/3", "2/3", 0.3743]], "relaxed_in": "r²SCAN+rVV10", "starting_structure": "a calculated one from the Open Quantum Materials Database"}, "values": {"host_band_gap_eV": 0.47, "stable_charges": [1, 0], "further_charges_may_be_stable": true, "transition_levels": [{"charges": "+1/0", "above_valence_band_eV": 0.46, "below_conduction_band_eV": 0.0, "kind": "shallow donor"}], "formation_energy_with_fermi_level_at_valence_band_top_eV": {"+3": 1.9, "+2": 1.3, "+1": 1.19, "0": 1.66}, "formation_energy_with_fermi_level_in_mid_gap_eV": 1.43, "growth_for_these_energies": {"favours_the_defect": "most", "chemical_potentials_from_elements_at_0_K_eV": {"In": 0.0}, "in_equilibrium_with": ["elemental In"]}, "opposite_growth": {"chemical_potentials_from_elements_at_0_K_eV": {"In": -0.71}, "in_equilibrium_with": ["elemental As"], "adds_to_formation_energy_eV": 0.71}}, "ground_state": {"method": "r²SCAN+rVV10", "program": "our DFT code", "energy_above_hull_meV_per_atom": 7, "magnetic_order": "none"}, "notes_on_the_results": {"notes": ["Charges from +3 to +1 were calculated, in a supercell of 48 atoms whose images lie 11.1 Å apart. There, at one mean-value k-point, away from Γ, VASP relaxed ten defect structures with PBEsol, and then, with r²SCAN+rVV10, the best at each charge that the defect held. A relaxation stops, often at its first step in the second functional, once it is predicted to gain under 4 meV more in the first or 8 meV in the second, and that gain is counted. One that runs out of steps may have up to 50 meV left. The size correction (after Kumagai and Oba) uses a static permittivity of 13.1 to 14.5 by axis, from our DFT code's perturbation theory with r²SCAN. That functional gives this crystal a direct gap of only 0.21 eV, so the permittivity is a rough one, from a coarse k-mesh that avoids the points of high symmetry.", "Aligned by the mean electrostatic potential, HSE06's valence-band top lies 0.14 eV below r²SCAN+rVV10's, and its conduction-band bottom 0.15 eV above r²SCAN+rVV10's, whose gap is 0.18 eV with the supercell's settings. Unless it is said below, a deep level stays put while those edges move, so its depth changes by that edge's shift.", "The level (+1/0) is shallow: no supercell had that charge, and a hydrogen-like model with a calculated band mass of 0.049 free-electron masses binds it by under 0.01 eV.", "At a charge of +1, it has 6 As at 2.88 to 3.28 Å and 6 In at 3.00 to 3.45 Å.", "No run was made at a charge of 0, so a deeper state there isn't ruled out. No run was made at a negative charge, since the search stops where PBEsol shows no level of the defect's own for more electrons, so such a state isn't ruled out.", "At a charge of +3, where it isn't stable, the last carriers may be the band's own, which only so small a cell holds near the defect. The size correction reaches 1.5 eV, so the energy at a charge of +3 is less sure. With so narrow a gap in r²SCAN the bands are far from parabolic, so the band mass is rough, and so is a shallow level's depth. Only the nearest neighbours are listed, so longer bonds may be left out.", "The remaining notes are on the crystal's structure and ground state.", "The crystal lies 7 meV per atom above another structure of this formula, a measured one (COD 1537448) in space group F-43m.", "In r²SCAN+rVV10, a gap as narrow as this crystal's is often half the real one, or less."]}, "run_times": {"this_property": ["Our DFT code, r²SCAN single point, 2 runs (4 atoms): 6 s (108 k-points) and 10 s (486 k-points) on 4 vCPUs (Intel Xeon).", "Our DFT code, r²SCAN single point with band energies, 3 runs (4 atoms): from 6 s (245 k-points, bands at 3 k-points) to 14 s (245 k-points, bands at 112 k-points) on 4 vCPUs, summing to 28 s.", "Our DFT code, HSE06 single point (4 atoms, 196 k-points): 16 s on 16 vCPUs (AMD EPYC).", "Our DFT code, HSE06 single point with band energies (4 atoms, 196 k-points, bands at 3 k-points): 43 s on 16 vCPUs (AMD EPYC).", "Our DFT code, r²SCAN DFPT permittivity and Born charges with their ground state (4 atoms, 75 k-points): 95 s on 4 vCPUs (AMD EPYC).", "Our DFT code, r²SCAN DFPT Γ-point phonons with their ground state (4 atoms, 75 k-points): 3.8 min on 4 vCPUs (AMD EPYC).", "pydefect, finite-size charge corrections, 13 runs: 2 s each on 4 vCPUs (Intel Xeon), summing to 26 s.", "Its runs, timed or not, include those on the perfect crystal, and any on an element, but not those behind its hull of competing phases."]}}